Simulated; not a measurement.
{"formula": "Ti9SnO20", "space_group": "C2/m", "property": "Seebeck coefficient against doping and temperature", "of": {"carriers": "electrons"}, "method": {"name": "Boltzmann equation at a constant relaxation time, on HSE06's bands with spin–orbit coupling, as our own script fitted them to its levels and r²SCAN's", "program": "The DFT code and BoltzTraP2 26.3.1", "known_error": "In our only tests with gaps over 1 eV in r²SCAN, on three oxides and TiCoSb, whose gaps reach 2.2 eV, it fell short of all 14 measured coefficients, typically by a third."}, "notes": ["But for a few atoms, the crystal's cell is nearly 5 copies of a smaller one. The smaller cell's bands and phonon branches are folded into this one's zone, so a gap may be direct, or a state or mode lie at Γ, only by that folding.", "BoltzTraP2 interpolated the bands from 215 k-points that symmetry leaves distinct, and misses further points near the edges by about 4 meV.", "Each mass is that of one parabolic band with as many electrons and the same conductivity or Seebeck coefficient.", "The values without an axis are for grains of all orientations side by side. In so low a symmetry the axes are the conductivity's principal ones, which are found anew at each doping and temperature.", "While one sign of carrier conducts, the coefficient depends on how the relaxation time changes with energy, and not on its length. The second set of values has scattering in proportion to the density of states, which in doped crystals missed measurements by more, nearly always falling short, and sometimes had the wrong sign.", "Doping only moves the Fermi level in the static crystal's bands, which is crude at 10²¹ per cm³. Phonon drag and polarons are left out, and whether the crystal can be so doped or so heated isn't calculated.", "The remaining notes are on the crystal's structure and ground state.", "The gap in r²SCAN is typically 20 to 30% too narrow, by our tests."], "caution": "Some of these results are doubtful; see the notes after them.", "structure": {"cell": {"a": 13.591, "b": 6.521, "c": 7.188, "beta": 94.26}, "sites": [["Ti", "2a", 0, 0, 0], ["Ti", "4i", 0.2007, 0, 0.189], ["Ti", "4i", 0.2067, 0, 0.6928], ["Ti", "4i", 0.4005, 0, 0.4037], ["Ti", "4i", 0.3999, 0, 0.906], ["Sn", "2c", 0, 0, 0.5], ["O", "4g", 0, 0.3058, 0], ["O", "4i", 0.0625, 0, 0.2503], ["O", "4i", 0.139, 0, 0.9441], ["O", "4i", 0.2603, 0, 0.4545], ["O", "4i", 0.3383, 0, 0.1401], ["O", "4i", 0.4611, 0, 0.6543], ["O", "8j", 0.1054, 0.201, 0.6063], ["O", "8j", 0.1989, 0.3051, 0.1995]], "relaxed_in": "r²SCAN", "starting_structure": "a calculated one from the Materials Project"}, "values": {"net_doping_per_cm3": [1e+18, 1e+19, 1e+20, 1e+21], "seebeck_coefficient_microvolt_per_K": {"300 K": [-718, -520, -325, -143], "600 K": [-788, -589, -391, -194], "900 K": [-820, -622, -423, -225]}, "seebeck_coefficient_with_scattering_by_density_of_states_microvolt_per_K": {"300 K": [-614, -418, -235, -100], "600 K": [-737, -539, -343, -161], "900 K": [-785, -587, -389, -196]}, "seebeck_coefficient_by_axis_microvolt_per_K": {"best conducting": {"300 K": [-733, -535, -339, -156], "600 K": [-790, -592, -394, -193], "900 K": [-809, -611, -412, -210]}, "second": {"300 K": [-709, -511, -314, -130], "600 K": [-787, -589, -391, -199], "900 K": [-832, -634, -436, -241]}, "third": {"300 K": [-704, -506, -311, -130], "600 K": [-780, -582, -384, -190], "900 K": [-823, -625, -427, -231]}}, "conductivity_over_relaxation_time_1e18_per_ohm_m_s": {"300 K": [0.013, 0.13, 1.3, 12], "600 K": [0.011, 0.11, 1.1, 11], "900 K": [0.0094, 0.094, 0.93, 8.9]}, "conductivity_over_relaxation_time_by_axis_1e18_per_ohm_m_s": {"best conducting": {"300 K": [0.017, 0.17, 1.7, 18], "600 K": [0.016, 0.16, 1.6, 16], "900 K": [0.013, 0.13, 1.3, 13]}, "second": {"300 K": [0.015, 0.15, 1.5, 13], "600 K": [0.012, 0.12, 1.2, 11], "900 K": [0.01, 0.1, 1.0, 9.7]}, "third": {"300 K": [0.0072, 0.072, 0.7, 6.3], "600 K": [0.0055, 0.055, 0.55, 5.1], "900 K": [0.0046, 0.046, 0.46, 4.3]}}, "fermi_level_above_the_conduction_band_bottom_eV": {"300 K": [-0.14, -0.08, -0.02, 0.06], "600 K": [-0.35, -0.23, -0.11, 0.02], "900 K": [-0.58, -0.4, -0.22, -0.03]}, "conductivity_mass_in_electron_masses": {"300 K": [2.1, 2.2, 2.2, 2.3], "600 K": [2.5, 2.5, 2.5, 2.7], "900 K": [3.0, 3.0, 3.0, 3.2]}, "seebeck_mass_in_electron_masses": {"300 K": [5.7, 5.7, 5.8, 5.7], "600 K": [4.9, 4.9, 4.9, 4.6], "900 K": [4.2, 4.2, 4.2, 4.0]}, "highest_power_factor_over_relaxation_time_1e10_W_per_m_K2_s": {"300 K": 25, "600 K": 40, "900 K": 45}, "doping_at_that_power_factor_per_cm3": {"300 K": 9e+20, "600 K": 1e+21, "900 K": 1e+21}, "seebeck_coefficient_at_that_power_factor_microvolt_per_K": {"300 K": -154, "600 K": -194, "900 K": -225}, "gap_of_these_bands_eV": 3.44}, "ground_state": {"method": "r²SCAN", "program": "dft", "energy_above_hull_meV_per_atom": 23, "magnetic_order": "none"}, "notes_on_the_results": {"notes": ["The bands are r²SCAN's, corrected by a fit to HSE06's own levels at 38 k-points. Near the edges the fit misses a point that is left out of it by about 3 meV, on average.", "The bands have a gap of 3.44 eV, against a gap of 2.27 eV in r²SCAN with spin–orbit coupling.", "Within 0.3 eV of their bottom, the conduction bands have minima at the zone-boundary point k = (1, 0, 0) (one valley), at the zone-boundary point k = (0.5, 0.5, 0) (one valley, 0.02 eV higher), at the zone-boundary point k = (0.5, 0.5, 0) (2 valleys, 0.08 eV higher), at Γ (one valley, 0.16 eV higher) and further off at other points. Here k is in the reciprocal axes of the conventional cell. Valleys with a barrier of under 15 meV between them count as one.", "The highest power factor is sought among the dopings of 10¹⁷ to 10²¹ per cm³ that give the coefficient the carriers' own sign, and leave the Fermi level within 0.5 eV of the gap. At 600 and 900 K it is still rising at one of those limits."]}, "run_times": {"this_property": ["r²SCAN+SOC single point with band energies, 7 runs (30 atoms, 36 k-points): from 21 s (bands at 8 k-points) to 57 s (bands at 47 k-points) on 16 vCPUs (AMD EPYC), summing to 5.1 min.", "Gaussian-process model of a hybrid's correction to the bands, 3 runs: 1 to 2 s each on 4 vCPUs (AMD EPYC), summing to 5 s.", "HSE06+SOC single point with band energies, 5 runs (30 atoms, 18 k-points, bands at 6 k-points, light settings): 73 s to 2.2 min each on 32 vCPUs (AMD EPYC), summing to 9.5 min.", "BoltzTraP2, band interpolation and Boltzmann transport (30 atoms, 24 bands, 215 irreducible k-points): 6 s on 4 vCPUs (AMD EPYC).", "BoltzTraP2, band interpolation and search for valleys (30 atoms, 24 bands, 215 irreducible k-points): 2 s on 4 vCPUs (AMD EPYC).", "Together these used 6.4 vCPU-hours."]}}